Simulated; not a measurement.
{"formula": "Mo3Se2S4", "space_group": "P3m1", "property": "electric field gradients and quadrupole couplings", "method": {"name": "r²SCAN+rVV10", "program": "dft", "known_error": "In our tests on 74 crystals, 83 quadrupole couplings of various elements lay typically 10% from the measured ones, and within 25% four times in five, though small ones can be far off."}, "notes": ["The gradients are for atoms at rest. Vzz is the tensor's principal value of largest size. A coupling is the size of eQVzz/h, for the isotope's tabulated quadrupole moment Q (Stone, IAEA, INDC(NDS)-0833, 2021). A site's number counts its element's sites in the structure's order."], "caution": "The crystal's structure or ground state is in some doubt; see the notes after the results.", "structure": {"cell": {"a": 3.214, "c": 19.581}, "sites": [["Mo", "1a", 0, 0, 0], ["Mo", "1a", 0, 0, 0.3572], ["Mo", "1b", "1/3", "2/3", 0.673], ["Se", "1b", "1/3", "2/3", 0.0863], ["Se", "1b", "1/3", "2/3", 0.9137], ["S", "1a", 0, 0, 0.5942], ["S", "1a", 0, 0, 0.7518], ["S", "1b", "1/3", "2/3", 0.2785], ["S", "1b", "1/3", "2/3", 0.436]], "relaxed_in": "r²SCAN+rVV10", "starting_structure": "a calculated one from the Alexandria database"}, "values": {"sites": {"Mo1": {"Vzz_1e21_V_per_m2": -5.51, "asymmetry": 0.0, "isotope": "95Mo", "quadrupole_coupling_size_MHz": 2.93, "highest_NQR_line_MHz": 0.879}, "Mo2": {"Vzz_1e21_V_per_m2": -8.19, "asymmetry": 0.0, "isotope": "95Mo", "quadrupole_coupling_size_MHz": 4.35, "highest_NQR_line_MHz": 1.31}, "Mo3": {"Vzz_1e21_V_per_m2": -8.26, "asymmetry": 0.0, "isotope": "95Mo", "quadrupole_coupling_size_MHz": 4.39, "highest_NQR_line_MHz": 1.32}, "Se1": {"Vzz_1e21_V_per_m2": -10.1, "asymmetry": 0.0}, "Se2": {"Vzz_1e21_V_per_m2": -9.71, "asymmetry": 0.0}, "S1": {"Vzz_1e21_V_per_m2": -5.72, "asymmetry": 0.0, "Vzz_axis": "along c", "isotope": "33S", "quadrupole_coupling_size_MHz": 9.6, "highest_NQR_line_MHz": 4.8}, "S2": {"Vzz_1e21_V_per_m2": -5.66, "asymmetry": 0.0, "Vzz_axis": "along c", "isotope": "33S", "quadrupole_coupling_size_MHz": 9.49, "highest_NQR_line_MHz": 4.75}, "S3": {"Vzz_1e21_V_per_m2": -5.89, "asymmetry": 0.0, "Vzz_axis": "along c", "isotope": "33S", "quadrupole_coupling_size_MHz": 9.88, "highest_NQR_line_MHz": 4.94}, "S4": {"Vzz_1e21_V_per_m2": -5.73, "asymmetry": 0.0, "Vzz_axis": "along c", "isotope": "33S", "quadrupole_coupling_size_MHz": 9.61, "highest_NQR_line_MHz": 4.81}}}, "ground_state": {"method": "r²SCAN+rVV10", "program": "dft", "energy_above_hull_meV_per_atom": 20, "magnetic_order": "none"}, "notes_on_the_results": {"notes": ["By Löwdin's projections, S1's p orbital along the axis of Vzz holds 1.55 electrons, and the two across it 1.39 each on average; S3's p orbital along the axis of Vzz holds 1.56 electrons, and the two across it 1.39 each on average; S4's p orbital along the axis of Vzz holds 1.55 electrons, and the two across it 1.39 each on average. These counts move charge from anions to cations, so they compare only between sites with like neighbours, and to about 0.03 electron. In our tests an imbalance of under 0.2 electron followed the gradient poorly.", "The remaining notes are on the crystal's structure and ground state.", "At its size, the gap in r²SCAN+rVV10 is typically 20 to 40% too narrow, by our tests, and can be under half the real one."]}, "run_times": {"this_property": ["r²SCAN+rVV10 single point with electric field gradients (9 atoms, 288 k-points): 25 s on 4 vCPUs (AMD EPYC).", "r²SCAN+rVV10 single point (9 atoms, 288 k-points): 29 s on 4 vCPUs (AMD EPYC).", "Together these used 3.6 vCPU-minutes."]}}